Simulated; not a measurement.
{"formula": "BaGeTeO6", "space_group": "P312", "property": "point defect", "of": {"defect": "N on O's site"}, "method": {"name": "HSE06 supercell at one k-point, with the atoms held where r²SCAN left them after a search in PBEsol, and corrected for its size", "program": "VASP 6.6.1, with our DFT code for the band gap and the permittivities, and pydefect 0.10.1 for the correction"}, "notes": ["Charges from +1 to −1 were calculated, in a supercell of 72 atoms whose images lie 10.2 Å apart. There, at one mean-value k-point, away from Γ, VASP relaxed eleven defect structures with PBEsol, and then, with r²SCAN, the best at each charge that the defect held. A relaxation stops, often at its first step in the second functional, once it is predicted to gain under 4 meV more in the first or 8 meV in the second, and that gain is counted. One that runs out of steps may have up to 50 meV left. The size correction (after Kumagai and Oba) uses a static permittivity of 7.8 to 10.6 by axis.", "VASP then ran HSE06 on three of the defect's structures and on the perfect cell, with the atoms held. Those are the states that were stable in r²SCAN or might become so, and the hybrid hasn't tested any other charge. The valence-band top is the perfect cell's highest level, moved by r²SCAN's step from its k-point to the true top, and the gap of 5.0 eV is HSE06's by our DFT code. These values leave out spin–orbit coupling, which hardly changes the ground state's gap.", "Each charge's spin was chosen at a k-point that splits degenerate levels, and in PBEsol unless another came close there, so a higher one may be the true one. Only the nearest neighbours are listed, so longer bonds may be left out.", "The remaining notes are on the crystal's structure and ground state.", "The gap in r²SCAN is typically 20 to 30% too narrow, by our tests."], "caution": "Some of these results are doubtful; see the notes after them.", "structure": {"cell": {"a": 5.11, "c": 5.848}, "sites": [["Ba", "1a", 0, 0, 0], ["Ge", "1d", "1/3", "2/3", 0.5], ["Te", "1f", "2/3", "1/3", 0.5], ["O", "6l", 0.0039, 0.3885, 0.6856]], "relaxed_in": "r²SCAN", "starting_structure": "a calculated one, made by putting other elements into a structure from the Materials Project or the Crystallography Open Database and relaxing it with the learned potential PET-OMat"}, "values": {"host_band_gap_eV": 5.03, "stable_charges": [1, 0, -1], "transition_levels": [{"charges": "+1/0", "above_valence_band_eV": 1.36, "below_conduction_band_eV": 3.66}, {"charges": "0/-1", "above_valence_band_eV": 2.95, "below_conduction_band_eV": 2.08}]}, "ground_state": {"method": "r²SCAN", "program": "our DFT code", "energy_above_hull_meV_per_atom": 0, "magnetic_order": "none"}, "notes_on_the_results": {"notes": ["As the Fermi level rises through the gap, the defect's charge goes from +1 to 0, then −1. (+1/0) lies 1.36 eV above the valence-band top and 3.66 eV below the conduction-band bottom. (0/−1) lies 2.95 eV above the valence-band top and 2.08 eV below the conduction-band bottom.", "Counting from the valence-band top, the study from r²SCAN's energies, in the same gap, has (+1/0) at 1.40 eV; (0/−1) at 2.98 eV.", "At a charge of −1, it has 1 Ge at 1.87 Å, 1 Te at 1.92 Å and 1 Ba at 2.64 Å, where O had 1 Ge at 1.91 Å, 1 Te at 1.93 Å and 1 Ba at 2.70 Å. At a charge of 0, with one unpaired electron and 84% of the atoms' spin on one N, it has 1 Ge at 1.95 Å, 1 Te at 2.02 Å and 1 Ba at 2.77 Å, where O had 1 Ge at 1.91 Å, 1 Te at 1.93 Å and 1 Ba at 2.70 Å. At a charge of +1, with two unpaired electrons and 72% of the atoms' spin on one N, it has 1 Ge at 2.02 Å, 1 Te at 2.07 Å, 1 O at 2.30 Å and 1 Ba at 2.92 Å, where O had 1 Ge at 1.91 Å, 1 Te at 1.93 Å, 1 O at 2.46 Å and 1 Ba at 2.70 Å.", "HSE06 often makes so wide a gap too narrow, by a few tenths of an eV or, in the widest, by over 2 eV, so levels may lie further from one edge or both than is given, and one just inside the true gap may be missed.", "Another form of this crystal is 3 meV per atom lower, so this one may be unstable to a distortion that this supercell can't hold."], "on_the_method": {"known_error": "Only two deep acceptors' levels were checked, which were 0.06 and 0.13 eV deeper than measured."}}, "run_times": {"this_property": ["Our DFT code, r²SCAN single point (9 atoms, 81 k-points): 8 s on 4 vCPUs (Intel Xeon).", "Our DFT code, HSE06 single point with band energies (9 atoms, 4×4×4 k-mesh, bands at 1 k-point): 23 s on 16 vCPUs (AMD EPYC).", "Our DFT code, r²SCAN single point with band energies (9 atoms, 180 k-points, bands at 4 k-points): 15 s on 4 vCPUs (AMD EPYC).", "Our DFT code, r²SCAN DFPT Γ-point phonons, permittivity and Born charges with their ground state (9 atoms, 81 k-points, further k-points of its own for the field's response): 20 s on 16 vCPUs (AMD EPYC).", "pydefect, finite-size charge corrections, 12 runs: 2 to 3 s each on 4 vCPUs, summing to 29 s.", "Its runs, timed or not, include those on the perfect crystal, and the semilocal search for the defect's structures."]}}